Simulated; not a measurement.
{"formula": "Ba2Ag3US6", "space_group": "C2/m", "property": "relaxed structure and formation energy", "method": {"name": "r²SCAN+rVV10", "program": "dft", "known_error": "On compounds of Pa to Cm in our tests, with or without rVV10, it missed over 50 measured formation enthalpies by 0.07 to 0.08 eV per atom and 147 volumes by 2.2% on average. Its competing phases and elements may have used any of our builds. Put on one zero, their energies agreed within 0.13 meV per atom in nine of ten, but about one magnetic run in fifty ended in another state."}, "notes": ["A learned potential took the relaxation's first steps, and DFT finished it. No distortion of lower symmetry was looked for, except any that an order of spins or orbitals brings, so the crystal may be unstable against one.", "The values with spin–orbit coupling rest on a further run, with no atom moved and the spins started along c. All the others leave it out. With Pa to Cm we haven't tested the coupling's effect on the formation energy against measurement, and it can differ much between functionals and between programs.", "The hull is built from a list of measured and predicted phases of these elements, in the same method. Most of those were relaxed by a learned potential and then loosely by DFT, which in a few left the potential's cell as it was.", "In our tests the cohesive energies of 22 transition metals missed by 0.4 eV per atom on average, and a compound carries its elements' errors in proportion.", "In our tests the cohesive energies of Th to Cm missed by up to 1 eV per atom.", "A label such as Ag1 counts that element's sites, in the structure's order.", "Our list of phases has no other structure of this formula, so none was compared.", "A partly filled 5f shell has several states in r²SCAN, and a calculation can end in one that is up to 0.1 eV per atom above the lowest, with another gap and another ranking of the magnetic orders.", "The moments on uranium are the spins alone, without the orbital moment, which opposes the spin and is usually as large or larger. The real moments on uranium, and their order, may be quite different, or they may vanish.", "Uranium has no stable isotope, so this crystal is radioactive.", "Its gap is called direct or indirect in the zone of the magnetic cell, which is twice as large as the crystal's primitive cell and folds its bands. r²SCAN puts the filled 5f levels of uranium too high and the empty ones too low, so the real gap may be much wider than r²SCAN's.", "r²SCAN+rVV10 can choose the wrong magnetic order, or give one to a crystal that really has none."], "caution": "Some of these results are doubtful; see the notes after them.", "structure": {"cell": {"a": 7.425, "b": 14.074, "c": 6.024, "beta": 113.13}, "sites": [["Ag", "2a", 0, 0, 0], ["Ag", "4g", 0, 0.378, 0], ["Ba", "4h", 0, 0.1778, 0.5], ["U", "2d", 0, 0.5, 0.5], ["S", "4i", 0.2505, 0, 0.6996], ["S", "8j", 0.2229, 0.3605, 0.7812]], "relaxed_in": "r²SCAN+rVV10", "before_relaxation": {"source": "a calculated one from the Alexandria database", "space_group": "C2/m", "cell": {"a": 7.44, "b": 14.179, "c": 6.19, "beta": 111.05}, "sites": [["Ag", "2a", 0, 0, 0], ["Ag", "4g", 0, 0.3851, 0], ["Ba", "4h", 0, 0.1775, 0.5], ["U", "2d", 0, 0.5, 0.5], ["S", "4i", 0.2472, 0, 0.701], ["S", "8j", 0.2166, 0.3625, 0.7705]]}}, "values": {"formation_energy_eV_per_atom": -1.339, "energy_above_hull_meV_per_atom": 39, "cohesive_energy_eV_per_atom": 4.54, "band_gap_eV": 1.19, "gap_is_direct": false, "least_direct_gap_eV": 1.28, "density_g_per_cm3": 5.9, "volume_Å3_per_atom": 24.12, "magnetic_order": "antiferromagnetic", "kind_of_order_is_decided_in_this_method": false, "net_moment_μB_per_formula_unit": 0.0, "formation_energy_with_spin_orbit_eV_per_atom": -1.345, "band_gap_with_spin_orbit_eV": 1.11, "dimensions_of_bonding": 3, "is_polar": false, "nearest_neighbours_Å": {"Ag–S": 2.5, "U–S": 2.57, "Ba–S": 3.07}, "neighbours": {"Ag1": "6 S (4 at 2.77 and 2 at 3.06 Å) [AgS₆ octahedron, uneven bonds, angles 77 to 103°]", "Ag2": "4 S (2 at 2.50 and 2 at 2.65 Å), 1 Ag at 3.43 Å and 2 U at 3.47 Å [AgS₄, with angles of 90, 98, 99 and 169°]", "Ba": "6 S (2 at 3.07, 2 at 3.17 and 2 at 3.18 Å) [2 more S at 4.03 Å]", "U": "6 S (2 at 2.57 and 4 at 2.69 Å) and 4 Ag at 3.47 Å [US₆ octahedron, angles 85 to 95°]", "S1": "1 U at 2.57 Å, 3 Ag (2 at 2.65 and 1 at 3.06 Å) and 2 Ba at 3.07 Å", "S2": "2 Ag at 2.50 and 2.77 Å, 1 U at 2.69 Å and 2 Ba at 3.17 and 3.18 Å"}, "shortest_distances_of_other_pairs_Å": {"Ag–Ba": 3.83}, "lowest_mixture_of_other_formulas": [{"formula": "Ba3AgUS6", "space_group": "R-3c", "share_of_atoms": 0.564, "formation_energy_eV_per_atom": -1.947, "structure_is_from": "the Materials Project"}, {"formula": "Ag3US4", "space_group": "P2/c", "share_of_atoms": 0.256, "formation_energy_eV_per_atom": -0.762, "structure_is_by_analogy": true}, {"formula": "BaAg8S5", "space_group": "P2_1/m", "share_of_atoms": 0.179, "formation_energy_eV_per_atom": -0.47, "structure_is_from": "the Materials Project"}], "energy_above_that_mixture_meV_per_atom": 39}, "notes_on_the_results": {"notes": ["The lowest orders that were compared lie within 1 meV per magnetic atom of each other, so in this method the crystal would order only below about 10 K, if at all, unless other pairs of spins couple more strongly.", "Through its 6 S, Ag1 shares edges with 4 Ag, 4 Ba and 2 U, and corners with 4 Ba and 2 U. Through its 4 S, Ag2 shares edges with 3 Ag and 2 U, and corners with 8 Ba. Through its 6 S, Ba shares edges with 2 Ag, 3 Ba and 3 U, and corners with 10 Ag. Through its 6 S, U shares edges with 6 Ag and 6 Ba, and corners with 2 Ag.", "The formation energy is relative to fcc Ag, bcc Ba, α-U and orthorhombic S₈.", "The magnetic order is undecided, since the lowest states are too close to rank with confidence.", "The gap depends on the order: in r²SCAN+rVV10 and on the same k-points, another state, with a net moment of 1.0 μB per formula unit, has a gap that is 0.09 eV narrower."]}, "run_times": {"relaxation_and_ground_state": ["The learned potential PET-OMat, first guess at the structure, which DFT may not use (12 atoms): 8 s on 4 vCPUs (Intel Xeon).", "r²SCAN+rVV10 single point, 6 runs (12 atoms): from 9 s (36 k-points, light settings) to 16 s (40 k-points, spin-polarised, light settings) on 4 vCPUs, summing to 77 s.", "r²SCAN+rVV10 single point, 8 runs (spin-polarised): from 11 s (24 atoms, 20 k-points, light settings) to 83 s (24 atoms, 80 k-points) on 16 vCPUs, summing to 3.5 min.", "r²SCAN+rVV10 relaxation (12 atoms, 36 k-points, spin-polarised, 8 steps): 2.0 min on 16 vCPUs (Intel Xeon).", "r²SCAN+rVV10 single point with band energies, 3 runs (24 atoms, spin-polarised): from 22 s (18 k-points, bands at 14 k-points) to 2.0 min (80 k-points, bands at 60 k-points) on 16 vCPUs (Intel Xeon), summing to 3.9 min.", "r²SCAN+rVV10+SOC single point with band energies (24 atoms, 18 k-points, bands at 14 k-points): 65 s on 16 vCPUs (AMD EPYC).", "Together these used 2.9 vCPU-hours."]}}